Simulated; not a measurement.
{"formula": "CsBiMnSe3", "space_group": "Cmcm", "property": "band gap", "method": {"name": "HSE06, without phonons or spin–orbit coupling, but for the values that name the coupling", "program": "dft", "known_error": "In our tests on 44 magnetic insulators of 3d metals, HSE06 missed the measured gap, mostly an edge of absorption, by 0.7 eV on average, and was usually too wide."}, "notes": ["Whether the gap is direct is judged in the zone of the magnetic cell, which is twice as large as the crystal's primitive cell and folds its bands.", "That is with the moments along c, and is only an estimate, since a magnet's band edges may be other states in the two methods.", "The remaining notes are on the crystal's structure and ground state.", "r²SCAN+rVV10 can choose the wrong magnetic order, or give one to a crystal that really has none."], "caution": "The crystal's structure or ground state is in some doubt; see the notes after the results.", "values": {"band_gap_eV": 1.48, "gap_type": "indirect", "least_direct_gap_eV": 1.54, "band_gap_with_spin_orbit_eV": 1.07}, "structure": {"cell": {"a": 4.235, "b": 15.793, "c": 11.247}, "sites": [["Cs", "4c", 0, 0.2607, 0.25], ["Bi", "4a", 0, 0, 0], ["Mn", "4c", 0, 0.5404, 0.25], ["Se", "4c", 0, 0.9461, 0.25], ["Se", "8f", 0, 0.3767, 0.5589]], "relaxed_in": "r²SCAN+rVV10", "starting_structure": "a calculated one from the Open Quantum Materials Database"}, "ground_state": {"method": "r²SCAN+rVV10", "program": "dft", "energy_above_hull_meV_per_atom": 28, "band_gap_eV": 1.18, "band_gap_with_spin_orbit_eV": 0.77, "magnetic_order": "antiferromagnetic"}, "notes_on_the_results": {"notes": ["The gap with spin–orbit coupling is HSE06's, less the 0.41 eV that the coupling takes from the gap in r²SCAN+rVV10 on this structure.", "The remaining notes are on the crystal's structure and ground state.", "The ground state's band edges weren't searched for again with spin–orbit coupling, so its gap with that may be too wide."]}, "run_times": {"this_property": ["HSE06 single point with band energies (24 atoms, 12 k-points, bands at 7 k-points, spin-polarised): 70 s on 32 vCPUs (Intel Xeon).", "PBEsol+U single point (24 atoms, 4 k-points, spin-polarised): 19 s on 4 vCPUs (Intel Xeon).", "HSE06 single point (24 atoms, 12 k-points, spin-polarised): 50 s on 32 vCPUs (Intel Xeon).", "Together these used 65 vCPU-minutes."]}}